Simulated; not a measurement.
{"formula": "Fe8Cu", "space_group": "I4/mmm", "property": "magnetocrystalline anisotropy and orbital moments", "method": {"name": "r²SCAN with spin–orbit coupling, in the projected form, by second variation, summed by tetrahedra, without the spins' canting", "program": "dft", "known_error": "On 20 ferromagnetic metals in our tests, given their measured structures and orders, it had the measured easy direction for 16 and the anisotropy constant within a factor of two for 10, but another order can reverse its sign. r²SCAN has no unique form for spins that can tilt. On 60 random magnets with small cells, in the DFT code but with smearing, older PAW data and coarser k-meshes, the spin–orbit part in its multicollinear form, which we trust less, differed from the projected form's by a median of 21%, and had the other sign for 6."}, "notes": ["These values belong to the calculated collinear order, which may well not be the real one, and another order would have others.", "The anisotropy is for 0 K, and includes the dipolar energy. We haven't tested the orbital moments against measurements.", "An element's sites are numbered as they come in the structure.", "The remaining notes are on the crystal's structure and ground state.", "r²SCAN puts the magnetic metals Cr, Fe and Co too low in energy beside many of their compounds, so one that has been made can seem unstable, most of all where that element is among its competing phases.", "r²SCAN can give a metal moments that are too large, or that the real one lacks, and can choose the wrong order."], "structure": {"cell": {"a": 8.473, "c": 2.952}, "sites": [["Fe", "8h", 0.3321, 0.3321, 0], ["Fe", "8i", 0.3332, 0, 0], ["Cu", "2a", 0, 0, 0]], "relaxed_in": "r²SCAN", "starting_structure": "a calculated one from the Alexandria database"}, "values": {"anisotropy_constant_MJ_per_m3": -0.29, "anisotropy_energy_meV_per_magnetic_atom": -0.024, "easy_plane_at_right_angles_to": "c", "direction_is_clear_of_the_k_point_error": true, "field_that_turns_it_out_of_the_plane_T": 0.31, "spin_magnetisation_T": 2.37, "orbital_moments_μB": {"spins along c": {"Fe1": 0.047, "Fe2": 0.045, "Cu": 0.021}, "spins along a": {"Fe1": 0.045, "Fe2": 0.047, "Cu": 0.017}}}, "ground_state": {"method": "r²SCAN", "program": "dft", "energy_above_hull_meV_per_atom": 40, "magnetic_order": "ferromagnetic"}, "notes_on_the_results": {"notes": ["Spin–orbit coupling is added to the collinear state by second variation. In r²SCAN the spin moments within atomic spheres are Fe1 2.88, Fe2 2.76, Cu 0.15 μB.", "The spins lie in the plane at right angles to c. Along c they cost 0.0244 meV per magnetic atom more, so K = −0.295 MJ/m³, to within about 0.022 from the k-points and how they are summed.", "In meV per magnetic atom, the energy along a less that along c is made of −0.0311 from spin–orbit coupling in second variation with smearing, +0.0019 from removing the smearing and +0.0048 from the dipolar fields between the atoms (without a sample's shape). Half the change in each element's spin–orbit energy is Fe −0.0331, Cu +0.0018. That splits what two elements cause together equally between them, and would add up to the first part if second order were exact.", "Orbital moments are means over a site's atoms, projected on orthogonalised (Löwdin) atomic orbitals, in second variation, and positive where parallel to the atom's spin.", "As a magnet it has no easy axis, and so no magnetic hardness.", "The dipolar part is summed over the spin density of the run without spin–orbit coupling. It leaves out each atom's field on itself, taking an atom to be all the points that lie nearest to it. With touching spheres as the atoms, it would be +0.0046 meV per magnetic atom, in place of +0.0048.", "In its projected form, r²SCAN sees the spin density only along the direction that is being tested, so a tilt of the spins away from that direction has no exchange field. Symmetry lets the spins cant when they lie along some of these directions. The projected form leaves out the energy of that canting, which can exceed the whole anisotropy, and reverse its sign.", "The finest k-mesh has 3,000 points. The directions' energies are summed on it by tetrahedra, which have no smearing but converge more slowly with the k-mesh. The density, the spin and orbital moments and the elements' shares have a Gaussian smearing of 0.1 eV. The PAW data and the cutoff, of 561 eV, are the defaults of the DFT code."]}, "run_times": {"this_property": ["r²SCAN single point (9 atoms, 375 k-points, spin-polarised): 13 s on 4 vCPUs (AMD EPYC).", "NumPy and SciPy, dipolar sum over the spin density: 3 s on 4 vCPUs (AMD EPYC).", "r²SCAN single point with force-theorem magnetic anisotropy, continued from the converged state (9 atoms, 375 k-points, 3,000-point k-mesh for the non-self-consistent bands, spin-polarised): 2.2 min on 4 vCPUs (AMD EPYC).", "Together these used 9.9 vCPU-minutes."]}}